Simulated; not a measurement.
{"formula": "Cs2MgTe2", "space_group": "Ibam", "property": "electric field gradients and quadrupole couplings", "method": {"name": "r²SCAN+rVV10", "program": "dft", "known_error": "In our tests on 74 crystals, 83 quadrupole couplings of various elements lay typically 10% from the measured ones, and within 25% four times in five, though small ones can be far off."}, "notes": ["The gradients are for atoms at rest. Vzz is the tensor's principal value of largest size. A coupling is the size of eQVzz/h, for the isotope's tabulated quadrupole moment Q (Stone, IAEA, INDC(NDS)-0833, 2021).", "Spin–orbit coupling is left out, which can move the gradients at and beside Te. In our tests it moved some heavy elements' by next to nothing, and Bi's in Bi₂Se₃ by over half.", "The remaining notes are on the crystal's structure and ground state.", "The gap in r²SCAN+rVV10 is typically 20 to 30% too narrow, by our tests."], "structure": {"cell": {"a": 7.98, "b": 15.29, "c": 7.247}, "sites": [["Cs", "8j", 0.1666, 0.3536, 0], ["Mg", "4a", 0, 0, 0.25], ["Te", "8j", 0.1868, 0.1018, 0]], "relaxed_in": "r²SCAN+rVV10", "starting_structure": "a calculated one, made by putting other elements into a structure from the Materials Project or the Crystallography Open Database and relaxing it with the learned potential PET-OMat"}, "values": {"sites": {"Cs": {"Vzz_1e21_V_per_m2": -3.36, "asymmetry": 0.48, "isotope": "133Cs", "quadrupole_coupling_size_MHz": 0.279, "highest_NQR_line_MHz": 0.058}, "Mg": {"Vzz_1e21_V_per_m2": -0.42, "asymmetry": 0.35, "Vzz_axis": "along c", "isotope": "25Mg", "quadrupole_coupling_size_MHz": 2.02, "highest_NQR_line_MHz": 0.591}, "Te": {"Vzz_1e21_V_per_m2": -9.54, "asymmetry": 0.04}}}, "ground_state": {"method": "r²SCAN+rVV10", "program": "dft", "energy_above_hull_meV_per_atom": 0, "magnetic_order": "none"}, "run_times": {"this_property": ["r²SCAN+rVV10 single point with electric field gradients (10 atoms, 96 k-points): 42 s on 4 vCPUs (Intel Xeon)."]}}